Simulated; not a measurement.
{"material": "amorphous SiO₂/largely crystalline HfO₂ with an oxide layer of 75% In and 25% Ta", "family": "dipole layers between amorphous silica and largely crystalline hafnia", "design": {"dopant": "Ta", "codopant": "In", "share": 75}, "added_cations_1e14_per_cm2": {"In": 5.44, "Ta": 1.81}, "method": "Learned potentials made this structure. NEP89 quenched the two films, and PET-MAD relaxed them, and then, with every mass set to 25 u, melted the middle of the stack at 5000 K, held it at 3200 K for 4.5 ps, cooled it to 1400 K in 9 ps and then to 100 K, and relaxed it. r²SCAN at 500 eV (PAW, Γ point, dipole correction) then relaxed it for up to 12 steps, towards 0.12 eV/Å. Atoms tagged 0 stayed where the potentials put them, and those tagged 2 moved as one body. The undoped stacks' and crystalline oxides' values were calculated beforehand in the DFT code, with the same PAW files. A threshold shift is the vacuum step of a blank, which is the same stack with a layer of HfO₂, less this stack's.", "check_against_measurements": "This method missed its check: for six elements, differences between mean shifts were 0.32 V off, where 0.25 was allowed and predicting no change gives 0.44. That supports a large change's direction, and not its size. The other quantities are unchecked. No measured shift was compared for In.", "limits": "There is no silicon channel, gate metal or fixed charge, and the layer was put at the interface by hand. The potentials have no explicit long-range electrostatics. PET-MAD's energies favour large dipoles more than r²SCAN's do, so it probably exaggerates differences between layers. The slab's free faces can set its gap. The melt's height is fixed by an assumed volume for each oxide, which the added thickness mostly repeats.", "note": "This is one small glass. Its step scatters from glass to glass by 0.6 to 1.2 V, depending on the layer, so only the mean of many is a prediction. A state's shares are as the DFT code divides it among the atoms, and another division would give other shares.", "zero_of_the_shifts": "The blank only adds HfO₂ to HfO₂, which should shift nothing, yet its vacuum step lies 0.26 ± 0.05 V from that of the stack with no layer, for an unknown cause. So the zero of these shifts is unsure by about that much, and those from the blank were mostly more negative than the measured ones. This layer's mean shift is negative from the blank and positive from the stack with no layer, so the calculation doesn't show which way it moves a threshold.", "threshold_shift_of_all_cells_V": {"mean": -0.159, "standard_error": 0.066, "cells": 127, "mean_from_the_stack_with_no_layer": 0.106}, "r2SCAN": {"vacuum_step_hafnia_less_silica_eV": -0.942, "slab_gap_eV": 2.638, "highest_filled_state_shares": {"Si": 0.02, "O": 0.95, "Hf": 0.01, "Ta": 0.0, "In": 0.02}, "lowest_empty_state_shares": {"Si": 0.05, "O": 0.54, "Hf": 0.02, "Ta": 0.02, "In": 0.37}, "threshold_shift_V": -0.663, "largest_force_left_eV_per_angstrom": 0.751, "dopants": {"In": {"effective_coordination_number": 4.71, "oxygen_bond_angstrom": 2.146, "share_of_its_oxygens_on_Si": 0.52, "share_of_its_oxygens_on_Hf": 0.39}, "Ta": {"effective_coordination_number": 4.75, "oxygen_bond_angstrom": 1.922, "share_of_its_oxygens_on_Si": 0.4, "share_of_its_oxygens_on_Hf": 0.4}}, "Si_O_Si_bridges": 41, "oxygens_on_one_Si": 13, "O_O_bonds": 0}, "structure_from_the_learned_potentials": {"cell_angstrom": [10.5, 10.5, 30.0], "elements": "Si Si O O Si O O Si O Si Si Si O O O O Si Si O O O O Si O O O O O Si O Si O O O O O Si O Si O Si O O O O O O O O O Si O Si Si Si Si O Si O O O O O Si Si O O O O O O Si O Hf O Hf O O O O O O O O O Hf O Hf Hf O O O O O O Hf Hf O Hf Hf O O O O O O Hf Hf O Hf Hf Hf O O Hf O Hf O O Hf O Hf O O Hf Hf O Hf O O O O O O Hf O O O O Hf O Hf O O O O O Ta O O In Ta O O O O In O O In In In O O O In", "tags": "0110000100011010001011010101101001010110101110000001011100011110110101012221211111212112122112121111211222211121222122222222121122211122112211111111111111111111111111", "positions_angstrom": [[4.136, 7.156, 6.696], [1.513, 7.405, 13.422], [7.45, 2.696, 11.485], [8.192, 3.64, 9.014], [0.783, 10.255, 6.348], [3.46, 0.611, 9.38], [5.888, 6.121, 8.914], [2.549, 2.17, 15.123], [10.328, 5.417, 8.293], [1.398, 2.364, 6.841], [1.23, 7.497, 6.267], [4.629, 6.672, 15.939], [8.794, 9.351, 11.796], [1.045, 3.868, 6.417], [3.058, 2.523, 10.815], [9.166, 0.664, 9.213], [3.33, 0.616, 7.772], [4.938, 7.411, 9.311], [4.181, 7.254, 10.714], [4.761, 0.127, 7.233], [7.422, 4.454, 13.424], [5.75, 3.868, 17.13], [5.347, 4.935, 7.892], [2.97, 0.137, 12.087], [4.253, 4.158, 8.802], [2.684, 3.094, 13.805], [7.31, 9.97, 7.449], [1.437, 6.982, 10.175], [9.331, 7.859, 11.607], [4.71, 5.647, 6.577], [8.618, 3.422, 10.575], [0.608, 2.029, 8.222], [0.932, 1.259, 5.712], [1.108, 0.622, 10.392], [3.703, 7.352, 8.255], [2.683, 4.95, 10.628], [5.804, 9.42, 7.517], [0.595, 0.456, 13.263], [8.648, 5.365, 12.84], [8.168, 1.87, 7.067], [10.498, 1.465, 9.61], [9.794, 10.191, 6.944], [5.937, 6.772, 16.829], [4.992, 4.149, 11.487], [2.637, 6.691, 12.546], [0.265, 6.257, 5.824], [1.03, 7.616, 7.896], [5.348, 8.243, 6.449], [2.071, 10.156, 7.366], [5.714, 8.797, 9.021], [7.937, 3.423, 7.441], [10.013, 2.612, 10.608], [8.584, 0.428, 7.691], [2.655, 0.971, 10.719], [3.846, 3.875, 10.38], [2.743, 6.506, 10.946], [6.418, 3.913, 7.264], [10.377, 4.962, 6.73], [2.784, 7.264, 5.839], [4.72, 5.58, 18.974], [1.422, 6.512, 14.755], [9.062, 4.748, 11.397], [0.19, 7.679, 12.55], [0.256, 6.779, 9.061], [2.06, 10.42, 13.437], [4.655, 5.598, 14.805], [2.973, 2.084, 7.143], [9.545, 7.404, 10.02], [0.846, 8.879, 5.497], [8.28, 6.884, 12.427], [8.918, 4.305, 6.486], [7.353, 2.826, 13.129], [3.591, 0.306, 24.439], [10.211, 7.304, 22.976], [6.077, 2.055, 22.676], [8.553, 5.541, 20.399], [6.075, 5.554, 22.683], [4.642, 3.8, 20.864], [1.918, 5.599, 18.758], [7.424, 3.819, 20.687], [0.129, 4.48, 16.847], [2.184, 7.35, 20.61], [0.826, 9.052, 22.683], [9.924, 5.651, 18.977], [0.824, 5.555, 22.689], [0.74, 7.273, 19.18], [9.721, 5.278, 14.061], [2.298, 2.055, 24.068], [5.93, 0.382, 19.022], [8.84, 3.803, 24.444], [8.8, 2.06, 22.48], [7.895, 2.969, 16.145], [9.949, 0.369, 20.744], [3.553, 2.062, 22.484], [9.819, 1.997, 18.561], [10.211, 3.804, 22.973], [3.229, 2.06, 20.366], [8.831, 10.266, 15.525], [0.722, 3.886, 19.003], [8.576, 2.048, 20.292], [6.076, 9.053, 22.68], [7.127, 2.128, 18.883], [9.967, 3.716, 20.685], [3.552, 9.052, 22.487], [3.589, 3.804, 24.442], [8.798, 5.553, 22.488], [2.297, 5.553, 24.072], [3.403, 9.058, 20.329], [4.847, 9.052, 18.849], [8.545, 9.012, 20.367], [2.297, 9.053, 24.071], [0.749, 0.338, 19.055], [8.84, 0.307, 24.434], [8.838, 7.304, 24.446], [7.546, 9.053, 24.068], [9.952, 7.332, 20.859], [10.214, 0.305, 22.967], [6.398, 3.803, 24.494], [3.548, 5.553, 22.486], [7.548, 2.055, 24.064], [3.588, 7.303, 24.441], [4.964, 0.305, 22.97], [6.401, 0.306, 24.494], [1.148, 3.803, 24.5], [3.28, 5.579, 20.366], [7.546, 5.553, 24.071], [7.409, 8.858, 18.448], [5.909, 3.778, 19.275], [1.151, 0.305, 24.494], [1.148, 7.306, 24.503], [6.398, 7.305, 24.496], [8.649, 6.653, 16.152], [2.194, 0.25, 20.526], [4.642, 2.05, 18.941], [4.96, 3.804, 22.968], [8.8, 9.05, 22.486], [6.041, 0.7, 16.893], [7.249, 5.454, 18.746], [0.826, 2.056, 22.68], [4.961, 7.302, 22.97], [1.815, 2.096, 18.825], [5.953, 7.282, 19.047], [7.392, 7.295, 20.518], [2.144, 3.852, 20.541], [0.559, 10.458, 17.007], [7.419, 0.206, 20.425], [2.037, 8.85, 14.001], [5.888, 2.307, 16.057], [4.722, 7.35, 20.797], [8.488, 1.88, 13.727], [7.463, 5.038, 16.692], [10.41, 5.905, 15.76], [3.985, 2.421, 15.921], [0.396, 7.53, 16.915], [3.551, 7.76, 16.2], [9.953, 9.014, 18.922], [4.365, 4.093, 13.412], [5.939, 2.54, 13.999], [2.052, 9.004, 18.654], [8.98, 8.794, 16.978], [1.956, 9.022, 16.456], [9.734, 1.698, 16.275], [1.137, 2.356, 15.82], [4.713, 0.283, 20.791], [2.777, 0.545, 14.762], [9.146, 10.472, 13.434]]}, "structure_after_r2SCAN": {"cell_angstrom": [10.5, 10.5, 30.0], "elements": "Si Si O O Si O O Si O Si Si Si O O O O Si Si O O O O Si O O O O O Si O Si O O O O O Si O Si O Si O O O O O O O O O Si O Si Si Si Si O Si O O O O O Si Si O O O O O O Si O Hf O Hf O O O O O O O O O Hf O Hf Hf O O O O O O Hf Hf O Hf Hf O O O O O O Hf Hf O Hf Hf Hf O O Hf O Hf O O Hf O Hf O O Hf Hf O Hf O O O O O O Hf O O O O Hf O Hf O O O O O Ta O O In Ta O O O O In O O In In In O O O In", "tags": "0110000100011010001011010101101001010110101110000001011100011110110101012221211111212112122112121111211222211121222122222222121122211122112211111111111111111111111111", "positions_angstrom": [[4.136, 7.156, 6.696], [1.305, 7.662, 13.28], [7.555, 2.69, 11.479], [8.192, 3.64, 9.014], [0.783, 10.255, 6.348], [3.46, 0.611, 9.38], [5.888, 6.121, 8.914], [2.451, 2.43, 14.895], [10.328, 5.417, 8.293], [1.398, 2.364, 6.841], [1.23, 7.497, 6.267], [4.387, 7.043, 15.526], [8.716, 9.574, 11.587], [1.045, 3.868, 6.417], [2.772, 2.656, 10.55], [9.166, 0.664, 9.213], [3.33, 0.616, 7.772], [4.938, 7.411, 9.311], [4.211, 7.307, 10.713], [4.761, 0.127, 7.233], [7.205, 4.689, 13.158], [5.495, 4.289, 16.778], [5.347, 4.935, 7.892], [2.912, 0.342, 12.063], [4.253, 4.158, 8.802], [2.677, 3.116, 13.451], [7.31, 9.97, 7.449], [1.461, 6.685, 10.142], [9.197, 8.064, 11.417], [4.71, 5.647, 6.577], [8.658, 3.466, 10.552], [0.608, 2.029, 8.222], [0.932, 1.259, 5.712], [1.072, 0.567, 10.321], [3.703, 7.352, 8.255], [3.053, 5.034, 11.091], [5.804, 9.42, 7.517], [0.465, 0.842, 13.028], [8.456, 5.6, 12.616], [8.168, 1.87, 7.067], [10.482, 1.484, 9.597], [9.794, 10.191, 6.944], [5.682, 7.188, 16.438], [5.082, 3.697, 11.366], [2.563, 7.216, 12.436], [0.265, 6.257, 5.824], [1.03, 7.616, 7.896], [5.348, 8.243, 6.449], [2.071, 10.156, 7.366], [5.714, 8.797, 9.021], [7.937, 3.423, 7.441], [10.058, 2.669, 10.581], [8.584, 0.428, 7.691], [2.583, 1.063, 10.64], [3.86, 3.829, 10.366], [2.78, 6.586, 11.012], [6.418, 3.913, 7.264], [10.377, 4.962, 6.73], [2.784, 7.264, 5.839], [4.435, 5.972, 18.607], [1.237, 6.639, 14.505], [9.018, 4.863, 11.287], [0.008, 7.804, 12.363], [0.256, 6.779, 9.061], [1.867, 10.699, 13.309], [4.468, 5.928, 14.419], [2.973, 2.084, 7.143], [9.568, 7.549, 9.886], [0.846, 8.879, 5.497], [8.063, 7.08, 12.099], [8.918, 4.305, 6.486], [7.342, 3.035, 13.074], [3.297, 0.703, 24.058], [9.917, 7.701, 22.595], [5.783, 2.452, 22.295], [8.263, 5.944, 20.024], [5.78, 5.95, 22.302], [4.344, 4.187, 20.477], [1.627, 5.987, 18.392], [7.132, 4.206, 20.288], [-0.222, 4.727, 16.568], [1.894, 7.75, 20.239], [0.532, 9.449, 22.303], [9.633, 6.067, 18.602], [0.529, 5.952, 22.308], [0.458, 7.668, 18.815], [9.438, 5.595, 13.893], [2.004, 2.452, 23.687], [5.651, 0.73, 18.682], [8.545, 4.2, 24.064], [8.506, 2.456, 22.099], [7.679, 3.375, 15.913], [9.653, 0.752, 20.373], [3.259, 2.458, 22.103], [9.542, 2.392, 18.232], [9.916, 4.201, 22.592], [2.953, 2.454, 19.99], [8.552, 10.553, 15.176], [0.434, 4.266, 18.678], [8.27, 2.442, 19.906], [5.782, 9.45, 22.3], [6.831, 2.512, 18.454], [9.666, 4.124, 20.325], [3.257, 9.449, 22.106], [3.295, 4.201, 24.061], [8.503, 5.95, 22.107], [2.003, 5.95, 23.692], [3.109, 9.456, 19.97], [4.537, 9.436, 18.484], [8.263, 9.398, 20.0], [2.002, 9.45, 23.69], [0.448, 0.753, 18.699], [8.545, 0.704, 24.054], [8.544, 7.701, 24.065], [7.252, 9.449, 23.688], [9.661, 7.743, 20.477], [9.92, 0.701, 22.586], [6.104, 4.2, 24.113], [3.254, 5.95, 22.105], [7.254, 2.452, 23.684], [3.294, 7.7, 24.06], [4.67, 0.702, 22.589], [6.106, 0.703, 24.113], [0.854, 4.199, 24.119], [2.991, 5.974, 19.992], [7.252, 5.95, 23.69], [7.106, 9.246, 18.112], [5.614, 4.178, 18.897], [0.857, 0.702, 24.113], [0.854, 7.703, 24.123], [6.104, 7.702, 24.116], [8.425, 7.042, 15.858], [1.9, 0.646, 20.156], [4.37, 2.424, 18.552], [4.666, 4.201, 22.588], [8.506, 9.447, 22.105], [5.839, 0.913, 16.587], [6.964, 5.873, 18.387], [0.532, 2.453, 22.3], [4.666, 7.699, 22.589], [1.542, 2.497, 18.468], [5.663, 7.68, 18.692], [7.093, 7.694, 20.165], [1.857, 4.248, 20.188], [0.28, 10.914, 16.659], [7.135, 0.606, 20.063], [1.602, 9.153, 13.869], [5.792, 2.595, 15.899], [4.428, 7.743, 20.421], [8.624, 2.294, 13.723], [7.16, 5.478, 16.337], [10.189, 6.233, 15.562], [3.878, 2.714, 15.652], [0.204, 7.894, 16.573], [3.29, 8.118, 15.752], [9.654, 9.402, 18.524], [4.323, 4.24, 13.21], [5.94, 2.66, 13.874], [1.768, 9.417, 18.291], [8.653, 9.146, 16.624], [1.736, 9.47, 16.154], [9.59, 2.18, 15.867], [1.037, 2.791, 15.503], [4.417, 0.677, 20.422], [2.538, 0.735, 14.709], [9.025, 10.786, 13.177]]}, "run_times": ["melt and quench of 2 cells with the learned potential PET-MAD, 64 runs (166 atoms): 2,047 to 6,101 s each on 4 vCPUs (AMD EPYC, Intel Xeon).", "r²SCAN relaxation, 128 runs (166 atoms): 127 to 1,337 s each on 16 vCPUs (AMD EPYC, Intel Xeon).", "HSE06 single point, 4 runs (166 atoms): 655 to 1,292 s each on 16 vCPUs (AMD EPYC, Intel Xeon)."]}